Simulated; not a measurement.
{"material": "P2₁/m TaSe₃(001) on P6/mmm SrPd₅(10-10)", "family": "joints between two conductors", "design": {"substrate": "SrPd5", "film": "TaSe3", "fit": 1}, "method": "One abrupt interface between two stoichiometric slabs in vacuum, at 0 K, with the film strained to the substrate. Each crystal was relaxed beforehand in r²SCAN+rVV10 in VASP. The learned potential PET-MAD ranked its faces and endings, and with D3 chose the arrangement, and but for a ferromagnet set the film's thinning and inner displacements and each slab's far face, which DFT holds as they are. r²SCAN+rVV10 in our DFT code (PAW, 480 eV, dipole correction) relaxed up to 6 Å on each side of the interface, and the same atoms of each slab alone, for up to three pairs of endings. The values are those of the pair with the highest work of separation less what its two cuts cost in the potential.", "check_against_measurements": {"summary": "The works were compared with published values for 30 pairs. The 6 pairs of solid elements, whose values rest on estimated surface energies, were 0.27 J/m² off (root mean square), but the 24 of a metal on a carbide, nitride or boride, mostly measured as liquid drops and then raised by 28% (the median by which the solid metals' calculated surface energies exceed their liquids' measured surface tensions), were 1.3 J/m² too high on average, and their differences hardly beat predicting none (1.15 against 1.26 J/m²). The work functions of 41 faces, nearly all of elements, were 0.31 eV off, and 0.11 eV too low on average. Works between other compounds, and the distance, are unchecked. About a fifth of the library was added after this comparison: most of its magnets, ordered alloys and semimetals, every crystal of over 24 atoms, and those with Pr, Nd or a noble gas.", "properties": {"work of separation": {"bar": "missed, with an error in a change of 1.18 J/m², against a bar of 0.45 and 1.44 for predicting no change", "least_change_taken_as_resolved": "1.45 J/m²"}, "contact potential": {"bar": "missed, with an error in a change of 0.41 eV, against a bar of 0.30 and 0.82 for predicting no change", "least_change_taken_as_resolved": "0.45 eV"}}}, "known_limit": "Where a line on other endings gives only their values, their warnings weren't printed. Such an ending may have a field, charge in its bands, next to no gap or rearranged atoms, as about half of those in a test of junctions did.", "warnings": ["Nothing tests whether the two crystals would react, or whether this interface could be grown. Other faces, endings or oxygen contents can give very different values."], "substrate": {"formula": "SrPd5", "space_group": "P6/mmm", "lattice_lengths_A": [5.387, 5.387, 4.39], "face": "(10-10)", "cells_in_the_ending": 1, "outer_planes_before_relaxing": "SrPd, Pd at 1.6 Å, Pd₂ at 2.3 Å", "bare_work_function_eV": 3.04}, "film": {"formula": "TaSe3", "space_group": "P2_1/m", "lattice_lengths_A": [9.876, 3.516, 10.539], "face": "(001)", "cells_in_the_ending": 1, "outer_planes_before_relaxing": "Se, Se₂ at 0.6 Å, Ta at 1.1 Å, Ta at 2.5 Å", "bare_work_function_eV": 5.59}, "fit": "4 cells of TaSe₃(001) on 6 of SrPd₅(10-10), with [1-10] along [1-210], in 141.9 Å² and 236 atoms; the film is strained by +3.8% and −1.5% in the plane and −0.3% along its normal", "values": {"work_of_separation_J_per_m2": 1.57, "shortest_distance_across_A": 2.43, "contact_potential_eV": 2.55}, "standard_errors": {"work_of_separation_J_per_m2": 0.02, "contact_potential_eV": 1.14, "shortest_distance_across_A": 0.03}, "definitions": {"work_of_separation_J_per_m2": "The energy to part the interface into two relaxed slabs, with the film still strained.", "shortest_distance_across_A": "The shortest distance between an atom of the substrate and one of the film.", "contact_potential_eV": "The film's work function less the substrate's, on the bare faces that join.", "standard_errors": "Rough allowances for tied endings, a field in a slab or charge in r²SCAN's bands. They aren't statistical, and leave out the method's own error."}, "search": ["the learned potential PET-MAD, with D3's dispersion, relaxed 32 placings of 2 pairs of endings, and has a work of separation of 1.63 J/m² for this one", "SrPd₅ ends, before relaxing and in one cell of its face, in SrPd, Pd at 1.6 Å, Pd₂ at 2.3 Å", "TaSe₃ ends, before relaxing and in one cell of its face, in Se, Se₂ at 0.6 Å, Ta at 1.1 Å, Ta at 2.5 Å"], "other_endings": ["in the same DFT with SrPd₅ ending in Pd, Pd₂ at 0.8 Å, Pd at 1.6 Å, which ranks 0.04 J/m² behind: contact potential +0.27 eV and work of separation 1.53 J/m²", "another pair of endings ties with the first, in this ranking or in the potential's alone, so its values could have come first"], "bonding": "shortest distance across 2.43 Å (Se–Pd, the film's atom first); contacts within 1.17 times their covalent radii and 0.7 Å of both atoms' shortest: Se–Pd 6.3 per nm² at 2.43–2.71 Å, Se–Sr 7.8 per nm² at 2.85–3.32 Å, Ta–Pd 0.7 per nm² at 2.98 Å, Ta–Sr 0.7 per nm² at 3.41 Å", "structure": {"cell_A": [[0.0, 10.775, 0.0], [-13.171, -5.387, 0.0], [0.0, 0.0, 46.08]], "symbols": "Pd Pd Pd Pd Sr Pd Pd Pd Pd Pd Sr Pd Pd Pd Pd Pd Sr Pd Pd Pd Pd Pd Sr Pd Pd Pd Pd Pd Sr Pd Pd Pd Pd Pd Sr Pd Pd Pd Pd Pd Sr Pd Pd Pd Pd Pd Sr Pd Pd Pd Pd Pd Sr Pd Pd Pd Pd Pd Sr Pd Pd Pd Pd Pd Sr Pd Pd Pd Pd Pd Sr Pd Pd Pd Pd Pd Sr Pd Pd Pd Pd Pd Sr Pd Pd Pd Pd Pd Sr Pd Pd Pd Pd Pd Sr Pd Pd Pd Pd Pd Sr Pd Pd Pd Pd Pd Sr Pd Se Se Se Ta Ta Se Se Se Se Se Se Ta Ta Se Se Se Se Se Se Ta Ta Se Se Se Se Se Se Ta Ta Se Se Se Se Se Se Ta Ta Se Se Se Se Se Se Ta Ta Se Se Se Se Se Se Ta Ta Se Se Se Se Se Se Ta Ta Se Se Se Se Se Se Ta Ta Se Se Se Se Se Se Ta Ta Se Se Se Se Se Se Ta Ta Se Se Se Se Se Se Ta Ta Se Se Se Se Se Se Ta Ta Se Se Se Se Se Se Ta Ta Se Se Se Se Se Se Ta Ta Se Se Se Se Se Se Ta Ta Se Se Se", "substrate_atoms": 108, "positions_from_the_learned_potential_A": [[-8.78, -0.0, 6.72], [-6.58, 1.33, 7.31], [-6.58, 4.05, 7.31], [-8.78, 2.69, 7.94], [-8.79, 5.39, 9.63], [-6.59, 2.69, 9.62], [-8.78, 2.69, 11.17], [-6.59, 4.04, 11.94], [-6.59, 1.35, 11.94], [-8.78, 5.39, 12.72], [-8.79, 2.71, 14.27], [-6.59, 5.39, 14.29], [-8.77, -0.0, 15.67], [-6.59, 1.37, 16.59], [-6.62, 4.06, 16.68], [-8.79, 2.71, 17.41], [-8.54, -0.14, 18.58], [-6.69, 2.63, 19.1], [-8.78, 5.38, 6.72], [-6.58, 6.72, 7.31], [-6.58, -1.33, 7.31], [-8.78, -2.7, 7.94], [-8.79, 0.0, 9.63], [-6.59, 8.08, 9.62], [-8.78, -2.69, 11.17], [-6.59, -1.35, 11.94], [-6.59, 6.73, 11.94], [-8.78, -0.0, 12.72], [-8.79, -2.71, 14.24], [-6.57, 0.01, 14.24], [-8.78, 5.39, 15.82], [-6.56, 6.72, 16.68], [-6.57, -1.38, 16.51], [-8.8, -2.78, 17.31], [-8.83, 5.43, 18.83], [-6.57, -2.59, 18.93], [-4.39, -0.0, 6.72], [-2.19, 1.33, 7.31], [-2.19, 4.05, 7.31], [-4.39, 2.69, 7.94], [-4.4, 5.39, 9.63], [-2.2, 2.69, 9.62], [-4.39, 2.69, 11.17], [-2.2, 4.04, 11.94], [-2.2, 1.35, 11.94], [-4.39, 5.39, 12.72], [-4.41, 2.72, 14.27], [-2.19, 5.36, 14.29], [-4.39, 0.02, 15.75], [-2.22, 1.39, 16.61], [-2.21, 4.08, 16.69], [-4.43, 2.78, 17.38], [-4.33, 0.1, 18.7], [-2.23, 2.73, 19.04], [-4.39, 5.38, 6.72], [-2.19, 6.72, 7.31], [-2.19, 9.44, 7.31], [-4.39, 8.08, 7.94], [-4.4, 0.0, 9.63], [-2.2, 8.08, 9.62], [-4.39, 8.08, 11.17], [-2.2, 9.43, 11.94], [-2.2, 6.73, 11.94], [-4.39, -0.0, 12.72], [-4.39, 8.07, 14.26], [-2.2, 0.05, 14.24], [-4.4, 5.38, 15.82], [-2.2, 6.75, 16.6], [-2.19, 9.44, 16.49], [-4.36, 8.11, 17.36], [-4.32, 5.47, 18.88], [-2.11, 8.25, 18.88], [-13.17, 5.38, 6.72], [-10.97, -4.06, 7.31], [-10.97, -1.33, 7.31], [-13.17, -2.7, 7.94], [-0.01, 5.39, 9.63], [-10.98, -2.69, 9.62], [-13.17, -2.69, 11.17], [-10.98, -1.35, 11.94], [-10.98, -4.04, 11.94], [0.0, 5.39, 12.72], [-0.01, 2.71, 14.26], [-11.01, -0.03, 14.26], [-13.17, 5.38, 15.73], [-11.01, -4.05, 16.61], [-10.95, -1.36, 16.63], [-0.01, 2.72, 17.31], [-0.08, 0.07, 18.69], [-11.06, -2.77, 19.01], [-13.17, -0.0, 6.72], [-10.97, 1.33, 7.31], [-10.97, 4.05, 7.31], [-13.17, 2.69, 7.94], [-0.01, 0.0, 9.63], [-10.98, 2.69, 9.62], [-13.17, 2.69, 11.17], [-10.98, 4.04, 11.94], [-10.98, 1.35, 11.94], [0.0, 10.77, 12.72], [-13.16, 2.68, 14.24], [-10.96, 5.37, 14.27], [-13.16, 0.02, 15.88], [-10.92, 1.34, 16.57], [-10.97, 4.04, 16.66], [-13.15, 2.63, 17.29], [-13.09, -0.22, 18.99], [-10.97, 2.52, 19.04], [-6.12, 4.93, 39.36], [-7.29, 2.05, 38.68], [-6.67, -1.19, 38.43], [-4.94, 3.11, 37.97], [-7.98, 0.28, 36.7], [-6.23, 4.7, 36.3], [-7.03, -2.16, 36.15], [-5.64, 1.32, 35.99], [-7.92, 0.35, 33.95], [-6.56, 3.85, 33.86], [-7.27, 7.75, 33.58], [-5.6, 1.41, 33.26], [-8.55, -1.46, 31.88], [-6.9, 2.84, 31.52], [-6.22, -0.38, 31.27], [-7.49, 7.1, 30.8], [-8.38, -1.2, 29.08], [-6.37, 4.92, 28.61], [-5.68, 1.71, 28.36], [-7.33, 7.35, 28.0], [-6.99, 3.13, 26.62], [-8.6, -1.86, 26.3], [-6.02, 0.69, 26.02], [-4.66, 4.19, 25.93], [-6.9, 3.23, 23.89], [-8.84, -2.69, 23.9], [-6.41, -0.17, 23.68], [-4.56, 4.28, 23.1], [-7.64, 1.38, 21.95], [-9.21, -3.61, 21.42], [-5.33, 2.35, 21.15], [-6.5, -0.79, 20.76], [-9.41, 6.28, 39.36], [-10.58, 3.4, 38.68], [-9.96, 0.16, 38.43], [-8.24, 4.45, 37.97], [-11.27, 1.63, 36.7], [-9.52, 6.05, 36.3], [-10.32, -0.81, 36.15], [-8.94, 2.66, 35.99], [-11.21, 1.7, 33.95], [-9.86, 5.2, 33.86], [-10.57, -1.68, 33.58], [-8.89, 2.76, 33.26], [-11.84, -0.11, 31.88], [-10.19, 4.18, 31.52], [-9.51, 0.97, 31.27], [-10.79, -2.33, 30.8], [-11.68, 0.14, 29.08], [-9.66, 6.26, 28.61], [-8.98, 3.06, 28.36], [-10.62, -2.08, 28.0], [-10.29, 4.48, 26.62], [-11.9, -0.52, 26.3], [-9.32, 2.04, 26.02], [-7.96, 5.54, 25.93], [-10.23, 4.61, 23.92], [-12.17, -1.36, 23.8], [-9.64, 1.22, 23.63], [-7.9, 5.65, 23.2], [-11.01, 2.84, 21.99], [-12.39, -2.38, 21.27], [-8.6, 3.75, 21.29], [-10.1, 0.84, 20.76], [-12.71, -3.15, 39.36], [-0.7, 10.13, 38.68], [-0.08, 6.9, 38.43], [-11.53, 5.8, 37.97], [-1.39, 8.36, 36.7], [-12.81, -3.38, 36.3], [-0.44, 5.92, 36.15], [-12.23, 4.01, 35.99], [-1.34, 8.44, 33.95], [-13.15, -4.23, 33.86], [-0.69, 5.06, 33.58], [-12.18, 4.11, 33.26], [-1.96, 6.62, 31.88], [-0.31, 0.14, 31.52], [-12.8, 2.32, 31.27], [-0.91, 4.4, 30.8], [-1.8, 6.88, 29.08], [-12.95, -3.16, 28.61], [-12.27, 4.41, 28.36], [-0.75, 4.66, 28.0], [-0.41, 0.44, 26.62], [-2.02, 6.22, 26.3], [-12.61, 3.39, 26.02], [-11.25, -3.89, 25.93], [-0.37, 0.57, 23.88], [-2.28, 5.32, 23.74], [-12.98, 2.49, 23.58], [-11.18, -3.75, 23.19], [-1.12, 9.51, 22.0], [-2.52, 4.27, 21.14], [-11.85, 5.2, 21.3], [-13.16, 2.45, 20.37], [-2.83, 3.58, 39.36], [-3.99, 0.7, 38.68], [-3.38, 8.24, 38.43], [-1.65, 1.76, 37.97], [-4.68, -1.07, 36.7], [-2.94, 3.36, 36.3], [-3.73, 7.27, 36.15], [-2.35, -0.03, 35.99], [-4.63, -0.99, 33.95], [-3.27, 2.5, 33.86], [-3.98, 6.4, 33.58], [-2.3, 0.07, 33.26], [-5.25, 7.97, 31.88], [-3.61, 1.49, 31.52], [-2.92, 9.05, 31.27], [-4.2, 5.75, 30.8], [-5.09, 8.22, 29.08], [-3.07, 3.57, 28.61], [-2.39, 0.37, 28.36], [-4.04, 6.0, 28.0], [-3.7, 1.79, 26.62], [-5.31, 7.56, 26.3], [-2.73, -0.65, 26.02], [-1.37, 2.84, 25.93], [-3.64, 1.9, 23.87], [-5.55, 6.7, 23.86], [-3.06, 9.21, 23.72], [-1.3, 2.94, 23.08], [-4.38, -0.01, 22.1], [-5.99, 5.75, 21.4], [-2.09, 1.04, 21.11], [-3.36, 8.63, 20.9]], "relaxed_positions_A": [[-8.78, -0.0, 6.72], [-6.58, 1.33, 7.31], [-6.58, 4.05, 7.31], [-8.78, 2.69, 7.94], [-8.79, 5.39, 9.63], [-6.59, 2.69, 9.62], [-8.78, 2.69, 11.17], [-6.59, 4.04, 11.94], [-6.59, 1.35, 11.94], [-8.78, 5.39, 12.72], [-8.78, 2.71, 14.28], [-6.58, 5.38, 14.29], [-8.78, 0.01, 15.66], [-6.58, 1.36, 16.58], [-6.62, 4.05, 16.69], [-8.78, 2.69, 17.41], [-8.56, -0.16, 18.57], [-6.66, 2.58, 19.08], [-8.78, 5.38, 6.72], [-6.58, 6.72, 7.31], [-6.58, -1.33, 7.31], [-8.78, -2.7, 7.94], [-8.79, 0.0, 9.63], [-6.59, 8.08, 9.62], [-8.78, -2.69, 11.17], [-6.59, -1.35, 11.94], [-6.59, 6.73, 11.94], [-8.78, 0.0, 12.72], [-8.78, -2.71, 14.25], [-6.57, 0.02, 14.23], [-8.78, 5.4, 15.79], [-6.55, 6.72, 16.66], [-6.58, -1.38, 16.5], [-8.79, -2.79, 17.29], [-8.8, 5.42, 18.84], [-6.57, -2.56, 18.94], [-4.39, -0.0, 6.72], [-2.19, 1.33, 7.31], [-2.19, 4.05, 7.31], [-4.39, 2.69, 7.94], [-4.4, 5.39, 9.63], [-2.2, 2.69, 9.62], [-4.39, 2.69, 11.17], [-2.2, 4.04, 11.94], [-2.2, 1.35, 11.94], [-4.39, 5.39, 12.72], [-4.39, 2.71, 14.26], [-2.18, 5.38, 14.29], [-4.39, 0.01, 15.73], [-2.22, 1.39, 16.6], [-2.18, 4.08, 16.68], [-4.42, 2.79, 17.33], [-4.33, 0.13, 18.7], [-2.23, 2.72, 19.05], [-4.39, 5.38, 6.72], [-2.19, 6.72, 7.31], [-2.19, 9.44, 7.31], [-4.39, 8.08, 7.94], [-4.4, 0.0, 9.63], [-2.2, 8.08, 9.62], [-4.39, 8.08, 11.17], [-2.2, 9.43, 11.94], [-2.2, 6.73, 11.94], [-4.39, 0.0, 12.72], [-4.38, 8.06, 14.26], [-2.19, 0.05, 14.24], [-4.39, 5.36, 15.81], [-2.2, 6.75, 16.63], [-2.18, 9.44, 16.5], [-4.35, 8.13, 17.34], [-4.3, 5.48, 18.88], [-2.03, 8.32, 18.92], [-13.17, 5.38, 6.72], [-10.97, -4.06, 7.31], [-10.97, -1.33, 7.31], [-13.17, -2.7, 7.94], [-0.01, 5.39, 9.63], [-10.98, -2.69, 9.62], [-13.17, -2.69, 11.17], [-10.98, -1.35, 11.94], [-10.98, -4.04, 11.94], [0.0, 5.39, 12.72], [0.0, 2.71, 14.26], [-11.01, -0.02, 14.26], [-13.16, 5.36, 15.73], [-11.0, -4.05, 16.6], [-10.95, -1.36, 16.62], [-0.01, 2.71, 17.29], [-0.09, 0.08, 18.7], [-11.03, -2.78, 19.03], [-13.17, -0.0, 6.72], [-10.97, 1.33, 7.31], [-10.97, 4.05, 7.31], [-13.17, 2.69, 7.94], [-0.01, 0.0, 9.63], [-10.98, 2.69, 9.62], [-13.17, 2.69, 11.17], [-10.98, 4.04, 11.94], [-10.98, 1.35, 11.94], [0.0, 10.77, 12.72], [-13.16, 2.68, 14.23], [-10.96, 5.37, 14.27], [-13.16, 0.04, 15.87], [-10.92, 1.34, 16.58], [-10.96, 4.04, 16.67], [-13.14, 2.65, 17.24], [-13.04, -0.23, 18.96], [-11.01, 2.52, 19.05], [-6.14, 4.92, 39.41], [-7.3, 2.04, 38.72], [-6.69, -1.2, 38.48], [-4.96, 3.1, 38.02], [-8.0, 0.27, 36.74], [-6.25, 4.69, 36.34], [-7.04, -2.17, 36.19], [-5.66, 1.31, 36.03], [-7.94, 0.34, 34.0], [-6.58, 3.84, 33.9], [-7.29, 7.74, 33.63], [-5.61, 1.4, 33.3], [-8.57, -1.47, 31.92], [-6.92, 2.82, 31.56], [-6.23, -0.39, 31.31], [-7.51, 7.08, 30.84], [-8.4, -1.22, 29.12], [-6.39, 4.91, 28.66], [-5.7, 1.7, 28.4], [-7.35, 7.34, 28.05], [-7.01, 3.12, 26.67], [-8.62, -1.88, 26.34], [-6.04, 0.68, 26.07], [-4.68, 4.18, 25.97], [-6.93, 3.25, 23.92], [-8.86, -2.7, 23.92], [-6.44, -0.17, 23.69], [-4.61, 4.29, 23.14], [-7.64, 1.39, 21.95], [-9.25, -3.63, 21.43], [-5.37, 2.36, 21.19], [-6.53, -0.8, 20.78], [-9.43, 6.26, 39.41], [-10.6, 3.39, 38.72], [-9.98, 0.15, 38.48], [-8.25, 4.44, 38.02], [-11.29, 1.62, 36.74], [-9.54, 6.04, 36.34], [-10.34, -0.82, 36.19], [-8.96, 2.65, 36.03], [-11.23, 1.69, 34.0], [-9.88, 5.19, 33.9], [-10.59, -1.69, 33.63], [-8.91, 2.75, 33.3], [-11.86, -0.12, 31.92], [-10.21, 4.17, 31.56], [-9.53, 0.96, 31.31], [-10.8, -2.34, 30.84], [-11.7, 0.13, 29.12], [-9.68, 6.25, 28.66], [-9.0, 3.05, 28.4], [-10.64, -2.09, 28.05], [-10.31, 4.47, 26.67], [-11.92, -0.53, 26.34], [-9.34, 2.03, 26.07], [-7.98, 5.52, 25.97], [-10.24, 4.62, 23.96], [-12.18, -1.36, 23.84], [-9.65, 1.21, 23.65], [-7.92, 5.65, 23.22], [-11.01, 2.82, 22.02], [-12.45, -2.41, 21.31], [-8.63, 3.76, 21.33], [-10.09, 0.83, 20.76], [-12.73, -3.16, 39.41], [-0.72, 10.12, 38.72], [-0.1, 6.88, 38.48], [-11.55, 5.79, 38.02], [-1.41, 8.35, 36.74], [-12.83, -3.39, 36.34], [-0.46, 5.91, 36.19], [-12.25, 4.0, 36.03], [-1.35, 8.42, 34.0], [-13.17, -4.24, 33.9], [-0.71, 5.05, 33.63], [-12.2, 4.09, 33.3], [-1.98, 6.61, 31.92], [-0.33, 0.13, 31.56], [-12.82, 2.31, 31.31], [-0.93, 4.39, 30.84], [-1.82, 6.87, 29.12], [-12.97, -3.17, 28.66], [-12.29, 4.4, 28.4], [-0.76, 4.65, 28.05], [-0.43, 0.43, 26.67], [-2.04, 6.2, 26.34], [-12.63, 3.38, 26.07], [-11.27, -3.9, 25.97], [-0.38, 0.57, 23.91], [-2.29, 5.33, 23.82], [-13.0, 2.51, 23.61], [-11.2, -3.76, 23.21], [-1.16, 9.5, 21.99], [-2.58, 4.28, 21.23], [-11.88, 5.17, 21.32], [-13.18, 2.33, 20.51], [-2.85, 3.57, 39.41], [-4.01, 0.69, 38.72], [-3.39, 8.23, 38.48], [-1.67, 1.75, 38.02], [-4.7, -1.08, 36.74], [-2.95, 3.34, 36.34], [-3.75, 7.26, 36.19], [-2.37, -0.04, 36.03], [-4.65, -1.0, 34.0], [-3.29, 2.49, 33.9], [-4.0, 6.39, 33.63], [-2.32, 0.05, 33.3], [-5.27, 7.96, 31.92], [-3.63, 1.48, 31.56], [-2.94, 9.04, 31.31], [-4.22, 5.74, 30.84], [-5.11, 8.21, 29.12], [-3.09, 3.56, 28.66], [-2.41, 0.36, 28.4], [-4.06, 5.99, 28.05], [-3.72, 1.77, 26.67], [-5.33, 7.55, 26.34], [-2.75, -0.66, 26.07], [-1.39, 2.83, 25.97], [-3.65, 1.92, 23.9], [-5.57, 6.71, 23.9], [-3.09, 9.22, 23.72], [-1.32, 2.94, 23.12], [-4.41, -0.02, 22.1], [-6.01, 5.73, 21.41], [-2.12, 1.03, 21.14], [-3.4, 8.63, 20.9]], "largest_force_eV_per_A": 0.026}, "run_times": ["structure search with the learned potential PET-MAD and D3 (236 atoms): 384 s on 16 vCPUs (AMD EPYC).", "r²SCAN+rVV10 relaxation of a slab in our DFT code, 5 runs (108 to 236 atoms): 79 to 2,058 s each on 16 vCPUs (AMD EPYC, Intel Xeon).", "r²SCAN+rVV10 single point of a slab in our DFT code, 2 runs (236 atoms): 627 to 800 s each on 60 vCPUs (AMD EPYC).", "r²SCAN+rVV10 single point of a slab in our DFT code, 3 runs (108 to 128 atoms): 134 to 200 s each on 16 vCPUs (AMD EPYC)."]}